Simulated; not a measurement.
{"formula": "CaYCuTe2S", "space_group": "Cmcm", "property": "effective masses", "method": {"name": "r²SCAN without spin–orbit coupling or phonons, as the bare bands' conductivity masses, averaged over each edge's carriers at 300 K", "program": "The DFT code and BoltzTraP2 26.3.1", "known_error": "In our tests against HSE06 with spin–orbit coupling, r²SCAN's mean masses were 8% off for the electrons of 12 semiconductors and 13% off for the holes of nine, which were mostly too light."}, "notes": ["A carrier's mass is the harmonic mean over directions.", "The distance to the next band is the least at one k-point, among the states within 0.1 eV of the edge.", "Spin–orbit coupling on its heavy atoms can change the masses markedly.", "Coordinates of k are in the reciprocal axes of the conventional cell.", "The remaining notes are on the crystal's structure and ground state.", "r²SCAN puts Cu's and Ag's filled d levels too high, so such a compound's gap is typically 0.6 to 1.1 eV too narrow, and can close.", "With spin–orbit coupling a gap in r²SCAN is usually too narrow, so it needn't be nearer the real one than the gap without."], "values": {"electron_mass_mₑ": 0.53, "electron_masses_by_direction_mₑ": {"along a": 0.33, "along b": 0.68, "along c": 0.85}, "electron_density_of_states_mass_mₑ": 0.57, "effective_density_of_conduction_states_at_300_K_per_cm3": 1.1e+19, "conduction_bottom_at": "zone-boundary point k = (0, 1, 0)", "distance_to_the_next_conduction_band_eV": 0.46, "hole_mass_mₑ": 0.62, "hole_masses_by_direction_mₑ": {"along a": 0.46, "along b": 0.63, "along c": 0.89}, "hole_density_of_states_mass_mₑ": 0.73, "effective_density_of_valence_states_at_300_K_per_cm3": 1.6e+19, "valence_top_at": "Γ", "distance_to_the_next_valence_band_eV": 0.0}, "structure": {"cell": {"a": 4.145, "b": 13.995, "c": 10.439}, "sites": [["Ca", "4c", 0, 0.28, 0.25], ["Y", "4a", 0, 0, 0], ["Cu", "4c", 0, 0.518, 0.25], ["Te", "8f", 0, 0.3506, 0.5695], ["S", "4c", 0, 0.9287, 0.25]], "relaxed_in": "r²SCAN", "starting_structure": "a calculated one from the Open Quantum Materials Database"}, "ground_state": {"method": "r²SCAN", "program": "dft", "energy_above_hull_meV_per_atom": 67, "magnetic_order": "none"}, "run_times": {"this_property": ["r²SCAN single point with band energies (12 atoms, 96 k-points, bands at 42 k-points): 26 s on 4 vCPUs (AMD EPYC).", "r²SCAN single point with band energies, 5 runs (12 atoms, 96 k-points): from 18 s (bands at 247 k-points) to 30 s (bands at 320 k-points) on 16 vCPUs (AMD EPYC), summing to 1.8 min.", "BoltzTraP2, band interpolation and Boltzmann transport (12 atoms, 6 bands, 671 irreducible k-points): 14 s on 4 vCPUs (AMD EPYC).", "Together these used 32 vCPU-minutes."]}}